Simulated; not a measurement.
{"formula": "AgBi2SbS6", "space_group": "R3", "property": "infrared spectrum", "method": {"name": "r²SCAN+rVV10, from the harmonic vibrations at Γ and the Born charges, with the response to a field in r²SCAN", "program": "dft", "known_error": "In our tests of r²SCAN on 200 measured infrared and Raman lines of 41 crystals, half of the frequencies were within 1.6% and nine in ten within 7%, soft ones worst, but no intensity was compared with a measurement."}, "notes": ["By symmetry, the optical modes are 9A + 9E, seen in both Raman and infrared spectra.", "Only a few kinds of bond are examined in naming a mode's motion, so it may also stretch others.", "The lines are at their harmonic, transverse frequencies. Stability away from Γ wasn't calculated. Intensities are areas, averaged over directions and for a mole of the formula as it's written. A relative one has the largest as 100. Brackets give the direction of the field that is absorbed. Only the main shares of the kinetic energy are given.", "r²SCAN can greatly overstate the polar distortion of a salt of Pb or Bi, and the frequencies and the static permittivity may then be well off.", "The values leave out spin–orbit coupling.", "The remaining notes are on the crystal's structure and ground state.", "r²SCAN+rVV10 puts Cu's and Ag's filled d levels too high, so such a compound's gap is typically 0.6 to 1.1 eV too narrow, and can close."], "structure": {"cell": {"a": 6.931, "c": 17.429}, "sites": [["Ag", "3a", 0, 0, 0], ["Bi", "3a", 0, 0, 0.2288], ["Bi", "3a", 0, 0, 0.7499], ["Sb", "3a", 0, 0, 0.4355], ["S", "9b", 0.0057, 0.4038, 0.1815], ["S", "9b", 0.0588, 0.6799, 0.0072]], "relaxed_in": "r²SCAN+rVV10", "starting_structure": "a calculated one from the Alexandria database"}, "values": {"infrared_active_lines": 18, "strongest_line_cm-1": 189, "its_intensity_km_per_mol": 1706, "total_intensity_km_per_mol": 6319, "highest_polar_longitudinal_frequency_cm-1": 321, "lines": [{"frequency_cm-1": 35, "symmetry": "A (∥ c)", "relative_intensity": 0, "raman_active": true, "kinetic_energy": "Ag 85%"}, {"frequency_cm-1": 47, "symmetry": "E (⊥ c)", "relative_intensity": 10, "raman_active": true, "kinetic_energy": "Bi 77%"}, {"frequency_cm-1": 59, "symmetry": "A (∥ c)", "relative_intensity": 0, "raman_active": true, "kinetic_energy": "Bi 72%, Sb 19%"}, {"frequency_cm-1": 85, "symmetry": "E (⊥ c)", "relative_intensity": 0, "raman_active": true, "kinetic_energy": "Ag 51%, Bi 34%"}, {"frequency_cm-1": 105, "symmetry": "A (∥ c)", "relative_intensity": 13, "raman_active": true, "kinetic_energy": "Bi 56%, S 25%, Sb 19%"}, {"frequency_cm-1": 107, "symmetry": "E (⊥ c)", "relative_intensity": 19, "raman_active": true, "kinetic_energy": "S 34%, Sb 30%, Bi 25%"}, {"frequency_cm-1": 144, "symmetry": "A (∥ c)", "relative_intensity": 28, "raman_active": true, "kinetic_energy": "S 98%"}, {"frequency_cm-1": 154, "symmetry": "E (⊥ c)", "relative_intensity": 61, "raman_active": true, "kinetic_energy": "S 84%"}, {"frequency_cm-1": 189, "symmetry": "E (⊥ c)", "relative_intensity": 100, "raman_active": true, "kinetic_energy": "S 81%, Sb 15%"}, {"frequency_cm-1": 200, "symmetry": "A (∥ c)", "relative_intensity": 0, "raman_active": true, "kinetic_energy": "S 95%"}, {"frequency_cm-1": 215, "symmetry": "E (⊥ c)", "relative_intensity": 33, "raman_active": true, "kinetic_energy": "S 88%"}, {"frequency_cm-1": 222, "symmetry": "A (∥ c)", "relative_intensity": 63, "raman_active": true, "kinetic_energy": "S 61%, Sb 30%"}, {"frequency_cm-1": 244, "symmetry": "E (⊥ c)", "relative_intensity": 21, "raman_active": true, "kinetic_energy": "S 93%"}, {"frequency_cm-1": 272, "symmetry": "A (∥ c)", "relative_intensity": 6, "raman_active": true, "kinetic_energy": "S 93%", "motion": "stretches Sb–S"}, {"frequency_cm-1": 274, "symmetry": "E (⊥ c)", "relative_intensity": 7, "raman_active": true, "kinetic_energy": "S 93%", "motion": "stretches Sb–S"}, {"frequency_cm-1": 298, "symmetry": "A (∥ c)", "relative_intensity": 2, "raman_active": true, "kinetic_energy": "S 99%", "motion": "stretches Sb–S"}, {"frequency_cm-1": 304, "symmetry": "E (⊥ c)", "relative_intensity": 9, "raman_active": true, "kinetic_energy": "S 90%", "motion": "stretches Ag–S and Sb–S"}, {"frequency_cm-1": 321, "symmetry": "A (∥ c)", "relative_intensity": 0, "raman_active": true, "kinetic_energy": "S 95%"}]}, "ground_state": {"method": "r²SCAN+rVV10", "program": "dft", "energy_above_hull_meV_per_atom": 69, "magnetic_order": "none"}, "notes_on_the_results": {"notes": ["The Born charges, as means over directions and each element's atoms, are 0.86 for Ag, 5.33 for Bi, 4.57 for Sb and −2.68 for S. A line's dipole needn't follow from the mean Born charges, since their principal values run from 0.49 to 1.05 for Ag and from −4.67 to −1.18 for S."]}, "run_times": {"this_property": ["r²SCAN+rVV10 finite-difference Γ-point phonons with their ground state (10 atoms, 98 k-points): 2.8 min on 16 vCPUs (Intel Xeon).", "r²SCAN DFPT permittivity and Born charges with their ground state (10 atoms, 98 k-points, further k-points of its own for the field's response): 26 s on 16 vCPUs (Intel Xeon).", "Together these used 51 vCPU-minutes."]}}